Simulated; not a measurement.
{"step": "Mo((CH3)3CN)(N(CH3)2)* → Mo((CH3)3CN)* + N(CH3)2*", "face": "Mo₃Si(110)", "about": "Part of a network of reactions for the thermal atomic layer deposition of Mo3Si on itself. The slab was cut from the crystal at rev-vdW-DF2's lattice (a = 4.891 Å), and is 6.7 Å thick, with its lowest 44% of atoms held and Si outermost. In rev-vdW-DF2 it had the lowest surface energy of 15 endings of 5 low-index faces that aren't polar, each in its smallest cell, at chemical potentials midway between those of the film's equilibria with its two neighbouring solids. In rev-vdW-DF2's tests of this slab with Cl, CO and an adatom, a finer k-mesh than the energies' moved an energy of adsorption by up to 0.008 eV (0.5%), a wider cell (where the site was the same) by 0.005 eV (0.3%), and more held layers by 0.05 eV (3.1%), where the percentages are of those energies' mean size.", "method": "Plane-wave PAW DFT in our DFT code. rev-vdW-DF2 made the structures and vibrations, from starts that learned potentials proposed, and r²SCAN+rVV10, optB88-vdW and RPBE are single points on those structures. optB88-vdW is close kin to rev-vdW-DF2, so their agreement shows little, and RPBE has no dispersion, so it binds large fragments too weakly. A star marks what is adsorbed. Each fragment is alone in its cell on a clean face, where a film that grows is crowded and rough. Energies are electronic, with no zero-point energy unless they say so. The slab is Mo48Si24, with its lowest 32 atoms held, in a cell of 1.35 nm² by 25 Å, with a dipole correction. Its k-mesh is 2×2 shifted for structures and 3×3 shifted for energies, which are extrapolated from a Gaussian smearing of 0.2 eV. Each energy had a search for lower electronic states. rev-vdW-DF2's also tested for a magnet, and the other methods have spin only where it found one. Wavenumbers are with the slab held still, so by the reduced mass the stretch of a bond to one of its atoms is too low, by up to about half where that atom is much the lighter. Reactants and products are each at their lowest found, and apart, from runs that aren't among those timed here. Atoms count as bonded within 1.22 times the sum of their covalent radii plus 0.1 Å, and hollows of different stacking aren't told apart.", "search": "The learned potential PET-MAD began 18 scans and 40 guesses with the bonds half made, and refined the lowest, which it also tried at 24 other places. Another learned potential climbed from 32 copies of the lowest tops. DFT tried 3 of the lowest paths, and a lower one may exist. Moves between sites and conformers are taken to be faster than the step. One calculator jumped between all these structures, which is the likely cause of any warning on its trajectory's energy.", "known_errors": ["Against 15 barriers of small molecules on Ru, Rh, Ir and NiAl, derived from measurements (three are those of functionals that match molecular beams, one of them RPBE), the mean absolute error was 0.41 eV (46% of the mean size) in rev-vdW-DF2, 0.50 (55%) in r²SCAN+rVV10, 0.35 (39%) in optB88-vdW and 0.16 (18%) in RPBE. On average rev-vdW-DF2 put the 7 from the gas 0.56 eV (77%) too low, the 5 splittings on the surface 0.29 eV (31%) too low and the 3 recombinations 0.28 eV (22%) too high. In rev-vdW-DF2, 29 differences between them of over 0.2 eV (0.87 on average) were 58% off, and 86% had the right sign. So rev-vdW-DF2 missed our pass mark (0.2 eV and 25%, with differences under 50% off and 85% right in sign). RPBE met it. Trends between faces are barely tested. No measured case had a halogen, a precursor or a large ligand, or was on Mo or a silicide.", "In all 26 whole reactions that were checked against tabulated enthalpies (of metal halides, carbonyls and RuO₄), all four methods put the way from the gaseous precursor to the film too far uphill, by a mean 1.6 to 1.9 eV a molecule (47% to 57% of the mean size). Their spread doesn't show this error, and how it's shared among the steps is unknown.", "A random 162 steps were searched again on PET-MAD alone, about three times as hard and from another seed. In rev-vdW-DF2 its top was over 0.1 eV lower (about 14% of a typical barrier) in 24, and that much higher in 11. Only 10 of the lower ones were converged saddles that lead to the products, and those were at most 0.5 eV lower.", "As a test of the program alone, VASP made r²SCAN+rVV10 single points on the same structures for 1099 steps of smaller fragments without spin. Its barriers differed from our DFT code's by a mean 0.004 eV (0.6% of their mean size), and by at most 0.03."], "outcome": "The top is a saddle that was converged on DFT's forces, with a negative curvature along its mode. DFT relaxations from its two sides gave the structures before and after it. Those could stop at 0.05 eV/Å, so either may be a shelf and no true minimum.", "top_above_the_reactants_eV": {"rev-vdW-DF2": 1.01, "r²SCAN+rVV10": 0.99, "optB88-vdW": 1.03, "RPBE": 1.11, "range": "0.12 eV, 12% of their mean size (0.04 eV without RPBE)"}, "reaction_energy_eV": {"rev-vdW-DF2": 0.32, "r²SCAN+rVV10": 0.27, "optB88-vdW": 0.4, "RPBE": 0.48, "range": "0.21 eV, 57% of their mean size (0.13 eV without RPBE)", "signs": "agree"}, "rates": {"about": "By transition-state theory, at kT/h over the highest in free energy of the top and the two sides, with no tunnelling, diffusion or count of equivalent paths. Where two fragments meet, a constant is per site, and is to be multiplied by both coverages. The adsorbate's atoms vibrate harmonically on a rigid slab, with imaginary modes and those under 50 cm⁻¹ raised to that, which understates the entropy of what is loosely bound.", "°C": [200, 300, 400], "forward": {"rev-vdW-DF2_zero_point_change_to_the_top_eV": -0.04, "rev-vdW-DF2_prefactor_over_the_top_at_300_°C_per_s": "5.1e+12", "log10_rate_constant_per_s": {"rev-vdW-DF2": [2.3, 4.1, 5.4], "r²SCAN+rVV10": [2.6, 4.4, 5.6], "optB88-vdW": [2.1, 4.0, 5.3], "RPBE": [1.3, 3.3, 4.7], "range": [1.3, 1.1, 0.9], "range_without_RPBE": [0.5, 0.4, 0.3]}}, "backward": {"rev-vdW-DF2_zero_point_change_to_the_top_eV": -0.02, "rev-vdW-DF2_prefactor_over_the_top_at_300_°C_per_s": "1.1e+13", "log10_rate_constant_per_s": {"rev-vdW-DF2": [5.9, 7.1, 8.1], "r²SCAN+rVV10": [5.6, 6.9, 7.8], "optB88-vdW": [6.5, 7.7, 8.5], "RPBE": [6.6, 7.8, 8.6], "range": [1.0, 0.9, 0.8], "range_without_RPBE": [0.9, 0.8, 0.7]}}}, "in_rev-vdW-DF2": {"apart": {"Mo((CH3)3CN)(N(CH3)2)*": "Mo to 3 Mo and 3 Si; N to 1 Si (×2)", "Mo((CH3)3CN)*": "Mo to 3 Mo and 2 Si; N to 1 Mo and 1 Si", "N(CH3)2*": "N to 1 Mo and 1 Si"}, "along_the_path": {"before": {"eV_against_the_top_on_the_structures_mesh": -0.98, "parting_Mo1–N20_Å": 2.2, "bonded": "Mo to 3 Mo and 3 Si; N to 1 Si (×2)"}, "top": {"eV_against_the_top_on_the_structures_mesh": 0.0, "parting_Mo1–N20_Å": 3.07, "bonded": "Mo to 3 Mo and 2 Si; N to 1 Mo and 1 Si; N to 1 Si"}, "after": {"eV_against_the_top_on_the_structures_mesh": -0.6, "parting_Mo1–N20_Å": 3.9, "bonded": "Mo to 3 Mo and 2 Si; N to 1 Mo and 1 Si (×2)"}}, "at_the_top": {"bonds_to_the_slab_Å": {"Mo1–Si(s)": [2.46, 2.62], "Mo1–Mo(s)": [2.51, 2.62, 2.91], "N15–Si(s)": [1.78], "N15–Mo(s)": [2.41], "N20–Si(s)": [1.81]}, "own_bonds_Å": {"C2–C6": 1.53, "C6–C7": 1.53, "C6–C11": 1.54, "Mo1–N15": 2.04, "C6–N15": 1.49, "C16–N20": 1.46, "N20–C21": 1.46}, "bader_charge_e": -1.33, "bader_charges_e": {"Mo1": 0.52, "C2": 0.01, "C6": 0.34, "C7": 0.02, "C11": -0.04, "N15": -1.49, "C16": 0.33, "N20": -1.36, "C21": 0.33}, "work_function_eV": {"clean": 4.7, "with_it": 3.72}, "d_band_centre_of_the_bonded_atoms_when_clean_eV": -0.36, "largest_move_of_a_slab_atom_Å": 0.23, "wavenumbers_cm-1": "113i 53 76 80 93 101 117 153 161 175 182 224 232 251 261 262 272 278 296 303 348 390 474 490 490 674 758 892 894 914 917 924 999 1007 1033 1068 1110 1142 1159 1200 1203 1222 1325 1343 1367 1382 1401 1408 1417 1420 1423 1424 1435 1440 1448 1452 1459 2851 2870 2874 2909 2914 2918 2927 2932 2968 2987 2997 3000 3002 3004 3013", "structure_Å": "Mo1 0.00 0.00 0.86; C2 -1.93 2.67 3.24; H3 -2.17 3.64 2.77; H4 -1.95 2.81 4.33; H5 -2.71 1.95 2.96; C6 -0.54 2.19 2.79; C7 0.52 3.23 3.15; H8 0.30 4.19 2.67; H9 0.56 3.38 4.24; H10 1.52 2.91 2.81; C11 -0.23 0.84 3.47; H12 -0.23 0.93 4.57; H13 -1.01 0.09 3.22; H14 0.77 0.47 3.19; N15 -0.56 1.91 1.33; C16 2.73 -1.78 2.62; H17 2.15 -1.72 3.56; H18 3.73 -2.18 2.86; H19 2.22 -2.49 1.95; N20 2.82 -0.47 1.99; C21 3.49 0.51 2.83; H22 2.95 0.64 3.79; H23 4.52 0.20 3.06; H24 3.53 1.49 2.32; Mo(s) 0.49 -0.89 -1.56; Mo(s) -1.54 0.52 -1.55; Mo(s) 0.94 1.85 -0.56; Si(s) 2.54 -0.14 0.23; Si(s) -1.62 -1.69 0.10; Si(s) -1.53 2.71 0.07"}}, "run_times": ["a search for a fragment's poses with the learned potential PET-MAD (96 atoms): 826 s on 16 vCPUs (AMD EPYC).", "a search for a step's saddles with the learned potential PET-MAD (96 atoms): 1,578 s on 16 vCPUs (Intel Xeon).", "rev-vdW-DF2 search for a saddle and its ends in our DFT code, with the learned potential PET-MAD choosing the steps (96 atoms): 3,934 s on 16 vCPUs (Intel Xeon).", "rev-vdW-DF2 relaxation of a slab in our DFT code (72 atoms): 31 s on 16 vCPUs (AMD EPYC).", "rev-vdW-DF2 single point on a slab in our DFT code, with a search for lower electronic states, 3 runs (72 to 96 atoms): 15 to 1,128 s each on 16 vCPUs (AMD EPYC, Intel Xeon).", "r²SCAN+rVV10 single point on a slab in our DFT code, with a search for lower electronic states, 2 runs (72 to 96 atoms): 108 to 465 s each on 16 vCPUs (AMD EPYC, Intel Xeon).", "optB88-vdW single point on a slab in our DFT code, with a search for lower electronic states, 2 runs (72 to 96 atoms): 43 to 47 s each on 16 vCPUs (AMD EPYC).", "RPBE single point on a slab in our DFT code, with a search for lower electronic states, 2 runs (72 to 96 atoms): 35 to 44 s each on 16 vCPUs (AMD EPYC).", "searches for saddles and their ends with a learned potential, and not DFT (96 atoms): 33 s on one shared H100.", "rev-vdW-DF2 force constants of an adsorbate by finite differences in our DFT code, 4 runs (96 atoms): 588 to 1,779 s each on 16 vCPUs (AMD EPYC, Intel Xeon)."]}